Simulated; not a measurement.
{"material": "amorphous Si₇₇Al₁₅Na₈ oxide", "nominal_atomic_percent": {"Al": 5.35, "Na": 2.85, "O": 64.35, "Si": 27.45}, "how_its_cells_were_made": "The learned potential PET-MAD-S 1.6 cooled 6 melts of about 98 atoms (starting temperature 3800 to 4500 K) at 85 to 99 K/ps, with its pressure corrected to DFT's, to 45% of their starting temperature, and then to 300 K in a few ps. VASP, in r²SCAN+rVV10 without spin, then relaxed each glass's atoms and volume at 0 K. Springs kept the hot anions from pairing. So fast a quench leaves more disorder than a real glass has, and the composition may really crystallise or unmix.", "cell": "Number 4 of 6. One cell's values scatter about the glass's.", "atoms_in_the_cell": {"Al": 5, "Na": 3, "O": 63, "Si": 27}, "structure": {"method": "A learned potential's quench, last relaxed in r²SCAN+rVV10 by our DFT code.", "cubic_cell_side_angstrom": 11.141, "positions_angstrom": {"Al": [[4.4, 5.02, 6.37], [11.05, 5.61, 4.08], [1.46, 7.09, 1.65], [0.0, 0.56, 5.54], [5.69, 2.19, 1.84]], "Na": [[1.31, 8.71, 6.17], [6.93, 3.97, 4.8], [2.82, 2.04, 0.52]], "O": [[4.79, 3.31, 0.76], [4.79, 0.7, 1.53], [0.98, 9.48, 8.45], [4.9, 3.46, 5.81], [7.08, 7.6, 1.43], [7.5, 3.52, 8.99], [5.23, 7.68, 3.33], [3.1, 8.31, 4.73], [2.32, 7.59, 0.2], [5.85, 5.17, 10.19], [3.74, 9.39, 1.47], [0.26, 5.62, 2.17], [0.91, 6.87, 4.74], [10.12, 7.9, 9.22], [5.24, 1.06, 7.72], [8.03, 4.47, 0.24], [1.32, 3.12, 2.13], [0.51, 4.05, 4.48], [9.05, 7.58, 3.13], [7.37, 10.68, 7.32], [2.92, 2.93, 4.09], [0.72, 3.32, 8.71], [5.35, 9.87, 8.83], [1.55, 0.85, 9.33], [0.59, 1.35, 6.91], [9.95, 3.43, 1.58], [0.03, 10.99, 2.05], [4.73, 10.19, 3.72], [7.42, 2.36, 1.68], [11.02, 9.91, 10.76], [0.4, 8.44, 1.86], [6.34, 7.69, 8.04], [7.09, 5.92, 3.47], [5.48, 8.62, 5.78], [8.91, 1.6, 7.99], [9.44, 6.97, 0.44], [3.48, 5.32, 10.61], [2.54, 0.19, 2.72], [6.96, 0.86, 9.56], [3.75, 7.43, 8.62], [2.9, 2.24, 7.63], [0.77, 10.35, 4.65], [9.68, 10.32, 8.46], [0.63, 1.49, 4.03], [3.91, 4.91, 8.01], [5.89, 5.92, 6.17], [7.83, 7.48, 5.59], [9.54, 0.08, 5.9], [10.33, 5.31, 9.62], [1.63, 5.83, 8.98], [3.02, 10.75, 7.55], [5.44, 2.39, 3.56], [9.13, 9.4, 1.31], [3.92, 1.04, 5.46], [4.93, 8.17, 10.63], [2.95, 9.92, 10.18], [5.2, 5.73, 1.56], [8.98, 2.13, 10.66], [3.25, 5.73, 5.3], [8.04, 6.2, 9.42], [0.93, 4.26, 11.11], [9.41, 5.54, 4.64], [2.63, 6.57, 2.8]], "Si": [[6.4, 7.41, 6.42], [0.26, 4.14, 1.43], [0.66, 4.69, 9.56], [4.64, 8.72, 4.4], [4.82, 4.85, 0.25], [8.9, 0.09, 7.36], [2.16, 10.51, 8.92], [6.23, 11.13, 8.38], [4.33, 2.45, 4.71], [7.37, 4.82, 9.94], [6.11, 6.72, 2.41], [1.38, 1.99, 8.13], [4.03, 10.7, 2.35], [10.74, 9.66, 1.21], [3.78, 1.0, 7.06], [8.67, 7.87, 1.57], [8.08, 2.03, 9.31], [1.06, 0.01, 3.28], [9.49, 6.64, 9.98], [2.51, 6.78, 4.38], [8.57, 3.04, 0.81], [5.15, 8.26, 9.0], [8.33, 6.66, 4.27], [10.69, 9.4, 9.26], [3.46, 8.7, 0.04], [1.38, 2.97, 3.75], [3.27, 5.89, 9.07]]}}, "density": {"method": "The volume that VASP's r²SCAN+rVV10 gave after the learned potential's quench.", "known_error": "It was 4% from the measured density (root mean square) in 45 oxide glasses and dense films.", "g_per_cm3": 2.37}, "thermal_conductivity": {"method": "Calculated by the harmonic theory of Allen and Feldman, in r²SCAN+rVV10 without spin, by our plane-wave PAW DFT code. That relaxed the cell's atoms again at its volume, to 0.003 eV/Å, and found its force constants by perturbation theory, at 500 eV and Γ. They were interpolated to 4×4×4 wavevectors, with the long-ranged forces of the Born charges. A mode's diffusivity sums its couplings to the others by the heat flux, and we gave that sum's delta function a Gaussian's standard deviation of 1.5 meV, which is four spacings of the lower half of the modes. The modes have Bose–Einstein statistics, and the structure is frozen at every temperature. Anharmonicity, the long free paths of sound waves, any electrons' heat and a film's interfaces are left out.", "known_error": "It usually reads low, and it failed its check on films. For about 55 bulk oxide glasses at room temperature, it gave a median 0.8 of the measured value, and 0.65 to 1.1 for eight in ten. About a quarter of those were measured as diffusivities, which we multiplied by our own heat capacities. For 19 oxide and nitride films the median was 0.8 too, but that range was 0.5 to 1.6, and it predicted the changes between one laboratory's films no better than assuming none. In–Zn and In–Ga–Zn oxides read 0.45 to 0.75, and no oxide of Hf or Zr could be checked. Other temperatures are nearly unchecked, and the cold values can be much lower still, as Si₃N₄'s was at 100 K.", "at_300_k_w_per_m_k": 0.894, "along_x_y_and_z_at_300_k_w_per_m_k": [0.981, 0.859, 0.843], "by_temperature_w_per_m_k": {"100 K": 0.45, "150 K": 0.618, "200 K": 0.737, "250 K": 0.826, "300 K": 0.894, "400 K": 0.99, "500 K": 1.05, "600 K": 1.09}}, "dielectric_response": {"method": "Perturbation theory in r²SCAN+rVV10 by our DFT code, on a shifted 2×2×2 mesh, with the ions' part from the harmonic modes at Γ. One soft mode can dominate that part in a cell.", "known_error": "These weren't themselves checked against measurements. In 356 oxide cells both constants were a median 2% above those of a method in VASP, whose static constant erred by about 25% against measured oxides. That one was 1.6 to 1.8 times too high for five of nine films with much La or Zr, and only 0.4 to 0.6 of the four highest measured constants, those of Nb₂O₅, SrTa₂O₆, LaLuO₃ and a bismuth borate.", "electronic_dielectric_constant": 2.23, "static_dielectric_constant": 4.69, "mean_born_charges_e": {"Al": 2.65, "Na": 1.13, "O": -1.61, "Si": 3.13}}, "run_times": ["r²SCAN+rVV10 relaxation, perturbation theory with a field and Allen–Feldman sums in our DFT code (98 atoms): 343 s on 16 vCPUs (AMD EPYC)."]}